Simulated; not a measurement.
{"formula": "Ni2TiAl", "space_group": "Fm-3m", "property": "relaxed structure and ground state", "method": {"name": "LAK", "program": "VASP 6.6.1", "in_general": "The crystal is relaxed with density functional theory in VASP, a plane-wave PAW code, using LAK, a meta-GGA functional, with spin. DFT starts from a learned potential's guess (PET-MAD or PET-OMat) where that lies near the starting structure, and from the starting structure too where the guess goes far. A few collinear magnetic orders are tried wherever a moment survives, and the relaxation keeps the starting symmetry unless such an order lowers it. All this is at 0 K, for perfectly ordered crystals, without zero-point energy, spin–orbit coupling, a Hubbard U or long-range dispersion forces. VASP gives the energies, forces and stresses, and our own optimiser moves the atoms and the cell, with the stress corrected for the finite cutoff."}, "structure": {"cell": {"a": 5.927}, "sites": [["Ni", "8c", 0.25, 0.25, 0.25], ["Ti", "4a", 0, 0, 0], ["Al", "4b", 0.5, 0.5, 0.5]], "relaxed_in": "LAK", "starting_structure": "a calculated one from the Materials Project", "before_relaxation": {"space_group": "Fm-3m", "cell": {"a": 5.845}, "sites": [["Ni", "8c", 0.25, 0.25, 0.25], ["Ti", "4a", 0, 0, 0], ["Al", "4b", 0.5, 0.5, 0.5]]}}, "values": {"volume_Å3_per_atom": 13.01, "density_g_per_cm3": 6.13, "formation_energy_eV_per_atom": -0.575, "band_gap_eV": 0.0, "magnetic_order": "antiferromagnetic", "net_spin_moment_μB_per_formula_unit": 0.0, "largest_atomic_spin_moment_μB": 0.57}, "notes_on_the_results": {"notes": ["Relaxed Ni₂TiAl: space group Fm-3m, 4 atoms in the primitive cell, 13.01 Å³ per atom, 6.13 g/cm³", "Neighbours: Ni has 4 Al at 2.57 Å, 4 Ti at 2.57 Å and 6 Ni at 2.96 Å. Ti has 8 Ni at 2.57 Å and 6 Al at 2.96 Å. Al has 8 Ni at 2.57 Å and 6 Ti at 2.96 Å.", "Formation energy: −0.575 eV per atom, from ferromagnetic fcc Ni (space group Fm-3m), ω-Ti (space group P6/mmm, ferrimagnetic in LAK, unlike the real metal; LAK puts this form 16 meV per atom lower than hcp Ti) and fcc Al (space group Fm-3m).", "Magnetism: antiferromagnetic, with no net moment. Spins are opposed in half of the Ni–Ni pairs at 2.96 Å and in half at 4.19 Å. The spins form (111) layers 1.7 Å apart, two up and two down. The moments within atomic spheres, whose radii are about 0.4 of each atom's shortest bond and so grow with it, are Ni ±0.57, Ti ±0.05 μB.", "This is the lowest state found from eight collinear starts. On the structure relaxed from parallel spins, rougher runs with fewer k-points give the states these energies in meV per Ni, by the share of Ni–Ni pairs that are opposed: this order (half at 2.96 Å), −15.7; parallel (0.3 μB on Ni and 0.2 μB on Ti), 0; 2/3 at 2.96 Å (0.3 μB on Ni), +7.5; no moments, +9.2. With each relaxed and with the full k-points, this state lies 23 meV per Ni below parallel spins.", "This order strains the crystal by up to 0.5% and shifts atoms by up to 0.05 Å, which is averaged out in the structure above.", "Band gap (LAK): none, so it is a metal. The density of states at the Fermi level, averaged over about 0.1 eV, is 0.31 per eV per atom."]}, "run_times": {"this_calculation": ["VASP, LAK single point, 11 runs (light settings): from 59 s (4 atoms, 432 k-points) to 12 min (8 atoms, 216 k-points, spin-polarised) on 4 vCPUs (AMD EPYC), summing to 55 min.", "VASP, LAK single point, 3 runs (8 atoms, 1,372 k-points, spin-polarised): 23 to 96 min each on 16 vCPUs (AMD EPYC), summing to 2.4 h.", "The learned potential PET-OMat, finite-difference Hessian to precondition DFT's relaxation, 3 runs: from 8 s to 10 s (both of those: 4 atoms) on 4 vCPUs (Intel Xeon), summing to 26 s.", "VASP, LAK relaxation (4 atoms, 7×7×7 k-mesh, spin-polarised, 3 steps): 4.8 min on 4 vCPUs (AMD EPYC).", "VASP, LAK relaxation, 3 runs (spin-polarised): from 5.4 min (4 atoms, 13×13×13 k-mesh, 3 steps) to 21 min (8 atoms, 196 k-points, 5 steps) on 16 vCPUs, summing to 34 min.", "VASP, LAK single point with band energies (8 atoms, 1,372 k-points, bands at 150 k-points, spin-polarised): 32 min on 16 vCPUs (AMD EPYC).", "Together these used 60 vCPU-hours."]}}